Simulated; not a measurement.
{"formula": "Sc4Pt2Ag3", "space_group": "P-3m1", "property": "relaxed structure and formation energy", "method": {"name": "r²SCAN", "program": "dft", "known_error": "On alloys and other crystals with few anions or none in our tests, it missed measured formation enthalpies by 0.05 eV per atom and volumes by 1.5% on average. Its competing phases and elements may have used any of our builds. Put on one zero, their energies agreed within 0.13 meV per atom in nine of ten, but about one magnetic run in fifty ended in another state."}, "notes": ["The values with spin–orbit coupling rest on a further run, with no atom moved. All the others leave it out.", "The hull is built from a list of measured and predicted phases of these elements, in the same method. Most of those were relaxed by a learned potential and then loosely by DFT, which in a few left the potential's cell as it was.", "In our tests the cohesive energies of 22 transition metals missed by 0.4 eV per atom on average, and a compound carries its elements' errors in proportion.", "The states at the Fermi level are averaged over about 0.1 eV.", "A label such as Sc1 counts that element's sites, in the structure's order.", "The formation energy is relative to hcp Sc (ferromagnetic in r²SCAN, unlike the real metal; the moments lower that metal by about 40 meV per Sc atom), fcc Pt and fcc Ag.", "Our list of phases has no other structure of this formula, so none was compared."], "values": {"formation_energy_eV_per_atom": -0.686, "energy_above_hull_meV_per_atom": 74, "cohesive_energy_eV_per_atom": 4.7, "band_gap_eV": 0.0, "states_at_fermi_level_per_eV_per_atom": 0.63, "unenhanced_sommerfeld_coefficient_mJ_per_K2_per_mol_of_atoms": 1.48, "density_g_per_cm3": 8.74, "volume_Å3_per_atom": 18.86, "magnetic_order": "none", "formation_energy_with_spin_orbit_eV_per_atom": -0.68, "band_gap_with_spin_orbit_eV": 0.0, "states_at_fermi_level_with_spin_orbit_per_eV_per_atom": 0.6, "dimensions_of_bonding": 3, "is_polar": false, "nearest_neighbours_Å": {"Ag–Ag": 2.68, "Sc–Pt": 2.74, "Sc–Ag": 2.88}, "neighbours": {"Sc1": "3 Pt at 2.97 Å, 7 Ag (1 at 2.97, 3 at 3.09 and 3 at 3.13 Å) and 4 Sc (1 at 3.18 and 3 at 3.29 Å)", "Sc2": "4 Pt (1 at 2.74 and 3 at 2.75 Å), 4 Ag (3 at 2.88 and 1 at 3.46 Å) and 6 Sc (3 at 3.29 and 3 at 3.41 Å)", "Pt": "7 Sc (1 at 2.74, 3 at 2.75 and 3 at 2.97 Å) and 4 Ag (1 at 2.91 and 3 at 3.16 Å)", "Ag1": "8 Sc (6 at 2.88 and 2 at 2.97 Å) and 6 Pt at 3.16 Å", "Ag2": "3 Ag at 2.68 Å, 1 Pt at 2.91 Å and 7 Sc (3 at 3.09, 3 at 3.13 and 1 at 3.46 Å)"}, "lowest_mixture_of_other_formulas": [{"formula": "ScAg2", "space_group": "I4/mmm", "share_of_atoms": 0.5, "formation_energy_eV_per_atom": -0.292, "structure_is_from": "the Materials Project"}, {"formula": "Sc3Pt2", "space_group": "P-3m1", "share_of_atoms": 0.278, "formation_energy_eV_per_atom": -1.157, "structure_is_from": "OQMD"}, {"formula": "ScPt", "space_group": "Cmcm", "share_of_atoms": 0.222, "formation_energy_eV_per_atom": -1.32, "structure_is_from": "OQMD"}], "energy_above_that_mixture_meV_per_atom": 74}, "structure": {"cell": {"a": 4.636, "c": 9.117}, "sites": [["Sc", "2c", 0, 0, 0.3255], ["Sc", "2d", "1/3", "2/3", 0.1156], ["Pt", "2d", "1/3", "2/3", 0.815], ["Ag", "1a", 0, 0, 0], ["Ag", "2d", "1/3", "2/3", 0.4956]], "relaxed_in": "r²SCAN", "before_relaxation": {"source": "a calculated one from the Alexandria database", "space_group": "P-3m1", "cell": {"a": 4.676, "c": 9.081}, "sites": [["Sc", "2c", 0, 0, 0.326], ["Sc", "2d", "1/3", "2/3", 0.1157], ["Pt", "2d", "1/3", "2/3", 0.812], ["Ag", "1a", 0, 0, 0], ["Ag", "2d", "1/3", "2/3", 0.4848]]}}, "notes_on_the_results": {"notes": ["DFT reaches this structure both by itself and after a learned potential has taken the relaxation's first steps. No distortion of lower symmetry was looked for, except any that an order of spins or orbitals brings, so the crystal may be unstable against one.", "The ScPt in the mixture lies 15 meV per atom below a measured form, which is in space group Pm-3m (COD 1523662).", "No lower state came from starting with parallel or opposed spins."]}, "run_times": {"relaxation_and_ground_state": ["The learned potential PET-MAD, first guess at the structure, which DFT may not use (9 atoms): 11 s on 4 vCPUs (AMD EPYC).", "r²SCAN single point, 9 runs (9 atoms): from 13 s (243 k-points, light settings) to 38 s (576 k-points) on 4 vCPUs (Intel Xeon), summing to 3.5 min.", "r²SCAN single point, 4 runs (18 atoms, 128 k-points, spin-polarised, light settings): 10 to 25 s each on 16 vCPUs, summing to 74 s.", "r²SCAN relaxation (9 atoms, 243 k-points, 6 steps): 12 s on 16 vCPUs (Intel Xeon).", "r²SCAN relaxation (9 atoms, 108 k-points, 4 steps): 13 s on 4 vCPUs (Intel Xeon).", "r²SCAN single point with band energies (9 atoms, 375 k-points, bands at 161 k-points): 18 s on 16 vCPUs (Intel Xeon).", "r²SCAN single point with density of states (9 atoms, 196 k-points, 1,568-point k-mesh for the density of states): 10 s on 16 vCPUs (AMD EPYC).", "r²SCAN+SOC single point with density of states (9 atoms, 196 k-points, 1,568-point k-mesh for the density of states): 25 s on 16 vCPUs (AMD EPYC).", "Together these used 53 vCPU-minutes."]}}